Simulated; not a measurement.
{"formula": "WFe2B", "space_group": "Cmcm", "property": "a calculation that gave no result", "of": {"calculation": "magnetocrystalline anisotropy", "settings": {"functional": "r2SCAN", "self-consistent": false}}, "method": {"name": "magnetocrystalline anisotropy, for the crystal as relaxed in r²SCAN", "program": "dft"}, "notes": ["The remaining notes are on the crystal's structure and ground state.", "r²SCAN puts the magnetic metals Cr, Fe and Co too low in energy beside many of their compounds, so one that has been made can seem unstable, most of all where that element is among its competing phases.", "r²SCAN can give a metal moments that are too large, or that the real one lacks, and can choose the wrong order."], "structure": {"cell": {"a": 3.014, "b": 8.503, "c": 6.641}, "sites": [["W", "4c", 0, 0.0573, 0.25], ["Fe", "8f", 0, 0.3533, 0.053], ["B", "4c", 0, 0.7691, 0.25]], "relaxed_in": "r²SCAN", "starting_structure": "a calculated one from the Alexandria database"}, "ground_state": {"method": "r²SCAN", "program": "dft", "energy_above_hull_meV_per_atom": 61, "magnetic_order": "antiferromagnetic"}, "notes_on_the_results": {"notes": ["The anisotropy is not settled, since the spins' response to spin–orbit coupling comes out unstable. An unstable response may be the method's fault, or the calculated collinear order may be no minimum."]}, "run_times": {"this_calculation": ["r²SCAN single point with force-theorem magnetic anisotropy, stopped by an error, 3 runs (16 atoms, 216 k-points, spin-polarised): 42 to 81 s each on 16 vCPUs (AMD EPYC), summing to 2.8 min."]}}